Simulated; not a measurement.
{"formula": "SrCoF4", "space_group": "Ama2", "property": "electric field gradients and quadrupole couplings", "method": {"name": "r²SCAN+U (U = 2.3 eV on Co)", "program": "dft", "known_error": "In our tests on 74 crystals, none a known magnet or with a U, 83 quadrupole couplings lay typically 10% from the measured ones, but small ones can be far off, and in four salts with nearly degenerate d orbitals Fe's Mössbauer splittings were mostly 1.6 to 3 times too large."}, "notes": ["The gradients are for atoms at rest. Vzz is the tensor's principal value of largest size. A coupling is the size of eQVzz/h, for the isotope's tabulated quadrupole moment Q (Stone, IAEA, INDC(NDS)-0833, 2021). A site's number counts its element's sites in the structure's order.", "The gradients are those of the magnetic state, whose order, uneven filling of the orbitals or slight distortion can give a site a gradient or an asymmetry that the structure's symmetry forbids. Where it makes a site's atoms differ, the largest is given. An NQR line leaves out the hyperfine field of that order, which would split it.", "The remaining notes are on the crystal's structure and ground state.", "In our tests on five chlorides and bromides, the gap in r²SCAN with a U was up to 1.5 eV too narrow. We have tested no fluoride, whose gap may be several eV too narrow.", "r²SCAN+U can choose the wrong magnetic order, or give one to a crystal that really has none.", "With a U, an order of the d orbitals can distort a crystal far more than it really does."], "caution": "The crystal's structure or ground state is in some doubt; see the notes after the results.", "structure": {"cell": {"a": 5.553, "b": 14.945, "c": 4.109}, "sites": [["Sr", "4b", 0.25, 0.1683, 0], ["Co", "4b", 0.25, 0.4072, 0.0091], ["F", "4a", 0, 0, 0.5327], ["F", "4b", 0.25, 0.3926, 0.5112], ["F", "8c", 0.0064, 0.1899, 0.5018]], "relaxed_in": "r²SCAN+U (U = 2.3 eV on Co)", "starting_structure": "a calculated one from the Alexandria database"}, "values": {"sites": {"Sr": {"Vzz_1e21_V_per_m2": 8.65, "asymmetry": 0.6, "isotope": "87Sr", "quadrupole_coupling_size_MHz": 63.8, "highest_NQR_line_MHz": 10.3}, "Co": {"Vzz_1e21_V_per_m2": 10.2, "asymmetry": 0.15, "Vzz_axis": "at 62° to its shortest bond (to F)", "isotope": "59Co", "quadrupole_coupling_size_MHz": 103, "highest_NQR_line_MHz": 22.1}, "F1": {"Vzz_1e21_V_per_m2": 8.98, "asymmetry": 0.01}, "F2": {"Vzz_1e21_V_per_m2": 7.41, "asymmetry": 0.28}, "F3": {"Vzz_1e21_V_per_m2": 3.1, "asymmetry": 0.47}}}, "ground_state": {"method": "r²SCAN+U", "program": "dft", "energy_above_hull_meV_per_atom": 70, "magnetic_order": "antiferromagnetic"}, "notes_on_the_results": {"notes": ["By Löwdin's projections, Co's d orbitals hold 7.20 electrons, and dxy + dx²−y² − (dxz + dyz)/2 − dz² is +0.34, with z along the axis of Vzz. These counts move charge from anions to cations, so they compare only between sites with like neighbours, and to about 0.03 electron. A positive imbalance makes Vzz more positive, but uneven p orbitals, which aren't counted, often outweigh it.", "The remaining notes are on the crystal's structure and ground state.", "The crystal's relaxation began in space group Cmcm with 12 atoms in the primitive cell, and didn't keep that symmetry.", "Another structure of this formula, one built by analogy with a form of BaCoF₄, in space group Cmc2_1, lies 42 meV per atom below the crystal.", "The electrons with a U may settle in several states, and this is the lowest that a search found in this cell."]}, "run_times": {"this_property": ["r²SCAN+U single point with electric field gradients (24 atoms, 120 k-points, spin-polarised): 35 s on 16 vCPUs (AMD EPYC).", "r²SCAN+U single point (24 atoms, 120 k-points, spin-polarised): 52 s on 16 vCPUs (AMD EPYC).", "Together these used 23 vCPU-minutes."]}}